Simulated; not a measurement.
{"material": "amorphous SiO₂/largely crystalline HfO₂ with an oxide layer of 50% Hg and 50% Mo", "family": "dipole layers between amorphous silica and largely crystalline hafnia", "design": {"dopant": "Mo", "codopant": "Hg", "share": 50}, "added_cations_1e14_per_cm2": {"Hg": 3.63, "Mo": 3.63}, "method": "Learned potentials made this structure. NEP89 quenched the two films, and PET-MAD relaxed them, and then, with every mass set to 25 u, melted the middle of the stack at 5000 K, held it at 3200 K for 4.5 ps, cooled it to 1400 K in 9 ps and then to 100 K, and relaxed it. r²SCAN at 500 eV (PAW, Γ point, dipole correction) then relaxed it for up to 12 steps, towards 0.12 eV/Å. Atoms tagged 0 stayed where the potentials put them, and those tagged 2 moved as one body. The undoped stacks' and crystalline oxides' values were calculated beforehand in the DFT code, with the same PAW files. A threshold shift is the vacuum step of a blank, which is the same stack with a layer of HfO₂, less this stack's.", "check_against_measurements": "This method missed its check: for six elements, differences between mean shifts were 0.32 V off, where 0.25 was allowed and predicting no change gives 0.44. That supports a large change's direction, and not its size. The other quantities are unchecked. No measured shift was compared for Hg. No measured shift was compared for Mo.", "limits": "There is no silicon channel, gate metal or fixed charge, and the layer was put at the interface by hand. The potentials have no explicit long-range electrostatics. PET-MAD's energies favour large dipoles more than r²SCAN's do, so it probably exaggerates differences between layers. The slab's free faces can set its gap. The melt's height is fixed by an assumed volume for each oxide, which the added thickness mostly repeats.", "note": "This is one small glass. Its step scatters from glass to glass by 0.6 to 1.2 V, depending on the layer, so only the mean of many is a prediction. A state's shares are as the DFT code divides it among the atoms, and another division would give other shares.", "zero_of_the_shifts": "The blank only adds HfO₂ to HfO₂, which should shift nothing, yet its vacuum step lies 0.26 ± 0.05 V from that of the stack with no layer, for an unknown cause. So the zero of these shifts is unsure by about that much, and those from the blank were mostly more negative than the measured ones.", "threshold_shift_of_all_cells_V": {"mean": -0.669, "standard_error": 0.073, "cells": 98, "mean_from_the_stack_with_no_layer": -0.416}, "r2SCAN": {"vacuum_step_hafnia_less_silica_eV": -0.926, "slab_gap_eV": 1.544, "highest_filled_state_shares": {"Si": 0.0, "O": 0.96, "Hf": 0.04, "Hg": 0.0, "Mo": 0.0}, "lowest_empty_state_shares": {"Si": 0.0, "O": 0.43, "Hf": 0.02, "Hg": 0.33, "Mo": 0.21}, "threshold_shift_V": -0.341, "largest_force_left_eV_per_angstrom": 0.454, "dopants": {"Hg": {"effective_coordination_number": 2.45, "oxygen_bond_angstrom": 2.096, "share_of_its_oxygens_on_Si": 0.3, "share_of_its_oxygens_on_Hf": 0.4}, "Mo": {"effective_coordination_number": 4.14, "oxygen_bond_angstrom": 1.809, "share_of_its_oxygens_on_Si": 0.05, "share_of_its_oxygens_on_Hf": 0.63}}, "Si_O_Si_bridges": 46, "oxygens_on_one_Si": 4, "O_O_bonds": 0}, "structure_from_the_learned_potentials": {"cell_angstrom": [10.5, 10.5, 30.0], "elements": "Si O Si O O O O O O Si O O Si O O O Si O O O Si O O O Si O O O O O Si O Si Si Si Si Si Si O O O O O Si Si O O O Si O O Si O Si Si O O Si O Si O O O O Si O O O O O Si O O O O Hf O O O O Hf O O Hf O Hf Hf O O O O O Hf O Hf O Hf O Hf Hf Hf O Hf O Hf O Hf O Hf O O Hf O O Hf O Hf O O O O O O Hf Hf Hf Hf O O O O Hf O O O O O O O O O Hf O O Hg Hg O Mo O O O O O O O O O O Mo Mo Hg O O O Hg Mo O O", "tags": "110101100111101110000000111110101111000111001001001010011001101110010001122221121222121211112112111212122211222112112211121112211222222211112212111111111111111111111111", "positions_angstrom": [[9.18, 4.66, 12.929], [8.136, 7.452, 16.836], [9.562, 9.841, 6.528], [10.07, 8.629, 11.896], [8.583, 8.67, 5.92], [0.083, 3.903, 12.591], [1.873, 1.904, 12.099], [3.155, 3.699, 8.083], [9.185, 4.072, 5.823], [3.656, 5.388, 11.573], [2.649, 0.514, 9.872], [0.176, 0.503, 10.738], [7.871, 8.304, 9.647], [2.905, 9.26, 7.815], [3.762, 8.647, 10.258], [6.092, 3.572, 10.032], [2.649, 9.448, 9.407], [1.441, 1.63, 7.518], [7.373, 2.01, 6.002], [2.531, 6.176, 7.533], [7.741, 3.559, 6.454], [5.068, 5.57, 7.812], [2.299, 7.861, 5.592], [6.284, 1.317, 8.274], [1.509, 1.406, 10.624], [1.29, 2.788, 9.789], [9.148, 9.279, 9.564], [5.211, 5.047, 11.905], [6.816, 0.153, 12.397], [8.574, 0.166, 7.544], [6.517, 9.141, 12.052], [7.752, 3.458, 8.11], [3.621, 8.4, 11.87], [7.007, 2.491, 9.234], [6.403, 4.012, 11.592], [7.531, 1.569, 12.128], [7.122, 0.737, 7.017], [2.515, 6.272, 5.915], [0.587, 4.054, 7.538], [2.459, 9.348, 12.423], [7.95, 4.514, 11.834], [3.453, 5.473, 9.956], [2.121, 0.061, 5.614], [1.067, 1.28, 5.95], [8.922, 7.486, 12.065], [4.037, 5.784, 5.438], [10.129, 0.573, 5.615], [1.213, 8.793, 9.783], [3.575, 5.255, 8.367], [0.416, 9.106, 7.039], [8.838, 1.681, 13.046], [7.108, 8.424, 6.618], [9.511, 6.262, 12.883], [5.492, 5.781, 6.252], [1.964, 9.177, 6.489], [6.636, 8.961, 10.45], [5.057, 8.724, 12.563], [1.657, 3.068, 8.255], [7.347, 8.009, 8.178], [1.579, 3.307, 12.9], [8.389, 7.059, 10.566], [6.373, 9.893, 6.459], [3.316, 6.845, 12.171], [2.666, 4.36, 12.304], [10.431, 9.428, 10.527], [0.985, 2.749, 5.24], [1.237, 5.369, 5.367], [7.814, 1.754, 10.472], [6.233, 7.219, 5.986], [6.572, 4.59, 5.926], [0.334, 4.105, 5.938], [7.636, 8.201, 12.805], [7.524, 7.21, 21.171], [2.31, 8.151, 22.939], [0.547, 3.218, 24.754], [4.059, 7.037, 23.226], [5.804, 5.631, 22.74], [0.872, 1.914, 21.048], [0.44, 8.534, 17.245], [7.563, 0.411, 24.691], [7.421, 6.141, 18.27], [4.055, 3.222, 24.752], [0.553, 0.409, 24.697], [4.052, 1.786, 23.228], [7.268, 1.448, 17.169], [0.559, 7.035, 23.232], [1.849, 3.654, 20.679], [7.551, 3.22, 24.75], [4.047, 9.522, 20.359], [6.047, 4.889, 19.508], [0.646, 7.273, 21.163], [9.276, 10.357, 18.686], [9.301, 4.37, 24.327], [6.675, 10.113, 19.864], [5.628, 3.308, 20.684], [2.297, 0.374, 22.742], [9.425, 6.381, 20.645], [4.047, 2.451, 16.564], [5.932, 8.508, 20.662], [2.301, 4.369, 24.327], [2.276, 8.337, 20.551], [5.803, 2.902, 22.932], [1.984, 2.421, 16.384], [4.051, 5.661, 24.694], [0.549, 1.784, 23.225], [4.065, 8.47, 24.754], [9.972, 3.999, 18.321], [9.372, 2.293, 19.232], [5.804, 4.371, 24.321], [7.558, 8.47, 24.752], [5.809, 8.154, 22.931], [4.165, 0.713, 19.35], [0.318, 4.777, 20.473], [9.302, 5.63, 22.747], [4.344, 6.011, 19.441], [8.421, 4.668, 17.044], [9.312, 9.622, 24.323], [9.312, 8.152, 22.939], [4.065, 1.937, 21.049], [8.58, 4.996, 19.497], [5.668, 2.142, 19.039], [0.564, 8.467, 24.76], [10.409, 2.523, 16.763], [0.58, 1.004, 19.284], [7.631, 1.244, 19.203], [7.554, 1.786, 23.221], [5.812, 9.619, 24.322], [7.302, 2.199, 21.03], [3.724, 4.439, 20.558], [5.806, 0.378, 22.74], [7.55, 5.663, 24.699], [7.559, 7.037, 23.227], [4.055, 0.411, 24.696], [2.3, 2.898, 22.942], [9.307, 0.377, 22.736], [2.295, 5.626, 22.744], [1.783, 4.618, 16.134], [4.16, 7.195, 21.134], [5.824, 7.431, 18.987], [2.62, 7.188, 18.964], [0.553, 5.659, 24.704], [2.31, 9.62, 24.328], [8.937, 7.576, 19.069], [9.301, 2.904, 22.934], [6.904, 8.734, 15.347], [2.122, 10.193, 14.173], [6.29, 3.18, 15.412], [5.548, 1.408, 16.449], [6.11, 5.649, 16.783], [8.782, 9.719, 16.036], [6.35, 2.655, 12.474], [1.742, 0.545, 15.872], [1.418, 3.214, 18.716], [0.442, 5.859, 17.94], [1.13, 9.791, 20.058], [1.776, 2.849, 14.414], [2.493, 7.293, 15.987], [6.586, 5.734, 14.223], [2.066, 6.008, 17.153], [7.093, 4.731, 15.511], [9.412, 1.928, 15.023], [3.572, 5.204, 17.774], [8.741, 4.292, 14.445], [2.447, 1.011, 18.461], [4.53, 7.853, 15.591], [9.31, 8.836, 17.533], [5.58, 0.564, 14.971], [4.933, 0.074, 17.523]]}, "structure_after_r2SCAN": {"cell_angstrom": [10.5, 10.5, 30.0], "elements": "Si O Si O O O O O O Si O O Si O O O Si O O O Si O O O Si O O O O O Si O Si Si Si Si Si Si O O O O O Si Si O O O Si O O Si O Si Si O O Si O Si O O O O Si O O O O O Si O O O O Hf O O O O Hf O O Hf O Hf Hf O O O O O Hf O Hf O Hf O Hf Hf Hf O Hf O Hf O Hf O Hf O O Hf O O Hf O Hf O O O O O O Hf Hf Hf Hf O O O O Hf O O O O O O O O O Hf O O Hg Hg O Mo O O O O O O O O O O Mo Mo Hg O O O Hg Mo O O", "tags": "110101100111101110000000111110101111000111001001001010011001101110010001122221121222121211112112111212122211222112112211121112211222222211112212111111111111111111111111", "positions_angstrom": [[9.015, 4.693, 12.746], [7.028, 8.214, 16.586], [9.562, 9.841, 6.528], [10.103, 8.613, 11.9], [8.583, 8.67, 5.92], [-0.12, 3.941, 12.346], [1.792, 2.018, 12.139], [3.155, 3.699, 8.083], [9.185, 4.072, 5.823], [3.563, 5.485, 11.526], [2.618, 0.55, 9.909], [0.166, 0.524, 10.813], [7.834, 8.343, 9.651], [2.905, 9.26, 7.815], [3.726, 8.727, 10.328], [5.965, 3.544, 9.945], [2.628, 9.486, 9.41], [1.441, 1.63, 7.518], [7.373, 2.01, 6.002], [2.531, 6.176, 7.533], [7.741, 3.559, 6.454], [5.068, 5.57, 7.812], [2.299, 7.861, 5.592], [6.284, 1.317, 8.274], [1.481, 1.447, 10.659], [1.27, 2.805, 9.79], [9.088, 9.356, 9.628], [5.072, 5.01, 11.872], [6.744, 0.197, 12.392], [8.574, 0.166, 7.544], [6.499, 9.169, 12.045], [7.752, 3.458, 8.11], [3.598, 8.492, 11.941], [6.968, 2.505, 9.198], [6.26, 4.008, 11.485], [7.462, 1.601, 12.07], [7.122, 0.737, 7.017], [2.515, 6.272, 5.915], [0.587, 4.054, 7.538], [2.46, 9.423, 12.537], [7.785, 4.586, 11.678], [3.419, 5.591, 9.923], [2.121, 0.061, 5.614], [1.067, 1.28, 5.95], [8.892, 7.539, 12.057], [4.037, 5.784, 5.438], [10.129, 0.573, 5.615], [1.181, 8.842, 9.769], [3.575, 5.255, 8.367], [0.416, 9.106, 7.039], [8.766, 1.751, 12.974], [7.108, 8.424, 6.618], [9.388, 6.268, 12.88], [5.492, 5.781, 6.252], [1.964, 9.177, 6.489], [6.569, 8.969, 10.444], [5.053, 8.771, 12.647], [1.657, 3.068, 8.255], [7.347, 8.009, 8.178], [1.394, 3.483, 12.77], [8.375, 7.103, 10.558], [6.373, 9.893, 6.459], [3.316, 6.922, 12.218], [2.466, 4.514, 12.152], [10.409, 9.458, 10.544], [0.985, 2.749, 5.24], [1.237, 5.369, 5.367], [7.774, 1.797, 10.442], [6.233, 7.219, 5.986], [6.572, 4.59, 5.926], [0.334, 4.105, 5.938], [7.638, 8.28, 12.783], [6.714, 7.705, 20.902], [1.49, 8.652, 22.694], [-0.273, 3.718, 24.509], [3.239, 7.538, 22.98], [4.984, 6.131, 22.495], [0.1, 2.456, 20.808], [-0.361, 8.985, 16.999], [6.743, 0.911, 24.446], [6.56, 6.656, 18.01], [3.235, 3.722, 24.507], [-0.267, 0.909, 24.451], [3.232, 2.287, 22.982], [6.574, 1.878, 17.037], [-0.261, 7.535, 22.987], [1.062, 4.241, 20.64], [6.73, 3.721, 24.505], [3.306, 10.03, 20.106], [5.24, 5.374, 19.204], [-0.192, 7.867, 20.871], [8.599, 10.891, 18.53], [8.481, 4.871, 24.082], [5.987, 10.563, 19.66], [4.836, 3.822, 20.466], [1.477, 0.875, 22.497], [8.606, 6.912, 20.41], [3.548, 2.91, 16.284], [5.136, 9.004, 20.439], [1.48, 4.87, 24.082], [1.478, 8.889, 20.307], [4.982, 3.402, 22.687], [1.422, 2.833, 16.26], [3.231, 6.162, 24.448], [-0.272, 2.284, 22.98], [3.245, 8.97, 24.509], [9.312, 4.537, 18.238], [8.593, 2.873, 19.07], [4.984, 4.872, 24.076], [6.738, 8.971, 24.506], [4.989, 8.655, 22.685], [3.391, 1.244, 19.159], [-0.532, 5.3, 20.278], [8.482, 6.131, 22.501], [3.525, 6.492, 19.271], [7.817, 5.214, 16.767], [8.492, 10.123, 24.078], [8.492, 8.652, 22.693], [3.26, 2.461, 20.8], [7.78, 5.551, 19.207], [4.936, 2.606, 18.849], [-0.257, 8.968, 24.514], [9.918, 2.69, 16.876], [-0.129, 1.655, 18.972], [6.905, 1.739, 19.099], [6.734, 2.287, 22.976], [4.991, 10.12, 24.077], [6.521, 2.738, 20.828], [2.968, 4.954, 20.423], [4.986, 0.878, 22.495], [6.73, 6.163, 24.454], [6.738, 7.538, 22.981], [3.235, 0.911, 24.45], [1.48, 3.399, 22.697], [8.487, 0.878, 22.49], [1.475, 6.126, 22.499], [0.834, 5.012, 16.163], [3.328, 7.721, 20.893], [4.989, 7.897, 18.731], [1.829, 7.659, 18.72], [-0.267, 6.16, 24.459], [1.49, 10.12, 24.082], [8.068, 8.056, 18.697], [8.481, 3.405, 22.688], [5.914, 9.425, 15.359], [1.831, 10.455, 14.108], [5.816, 3.497, 15.117], [4.932, 1.778, 16.251], [5.494, 5.993, 16.358], [8.114, 10.325, 15.898], [6.27, 2.681, 12.405], [1.068, 0.996, 15.589], [0.724, 3.828, 18.679], [-0.366, 6.496, 17.823], [0.552, 10.406, 19.637], [1.506, 3.356, 14.342], [1.881, 7.614, 15.707], [6.382, 6.034, 13.993], [1.236, 6.491, 17.034], [6.871, 4.892, 15.144], [9.148, 1.856, 15.015], [2.761, 5.618, 17.605], [8.441, 4.285, 14.242], [1.799, 1.69, 18.12], [3.879, 6.904, 15.574], [8.55, 9.415, 17.358], [4.988, 0.736, 14.784], [4.23, 0.539, 17.332]]}, "run_times": ["melt and quench of 2 cells with the learned potential PET-MAD, 64 runs (168 atoms): 3,523 to 6,731 s each on 4 vCPUs (AMD EPYC, Intel Xeon).", "r²SCAN relaxation, 121 runs (168 atoms): 166 to 1,417 s each on 16 vCPUs (AMD EPYC, Intel Xeon).", "HSE06 single point, 3 runs (168 atoms): 482 to 1,076 s each on 16 vCPUs (AMD EPYC, Intel Xeon)."]}